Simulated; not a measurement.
{"formula": "Ti6IrC4", "space_group": "Cmcm", "property": "plasma frequency and Fermi velocity", "method": {"name": "r²SCAN", "program": "The DFT code and BoltzTraP2 26.3.1", "known_error": "In our tests on 28 metals, its plasma frequencies missed the measured ones by 13% in the median and were mostly too high, most of all in the magnets Fe and FeSn, at 1.7 and 2.6 times the measured."}, "notes": ["BoltzTraP2 interpolated the bands from 1043 irreducible k-points. The sums over the Fermi surface are at 300 K, without spin–orbit coupling. The plasma frequency is Drude's, unscreened. All electrons are taken to have one mean free path λ, which isn't calculated. Correlations that make electrons heavier are left out."], "structure": {"cell": {"a": 3.074, "b": 10.354, "c": 16.464}, "sites": [["Ti", "4a", 0, 0, 0], ["Ti", "4c", 0, 0.1515, 0.25], ["Ti", "8f", 0, 0.2761, 0.5776], ["Ti", "8f", 0, 0.4593, 0.1482], ["Ir", "4c", 0, 0.8391, 0.25], ["C", "8f", 0, 0.0917, 0.121], ["C", "8f", 0, 0.3613, 0.039]], "relaxed_in": "r²SCAN", "starting_structure": "a calculated one from the Alexandria database"}, "values": {"plasma_frequency_eV": 2.21, "rms_fermi_velocity_1e5_m_per_s": 2.91, "resistivity_times_mean_free_path_1e-16_ohm_m2": 32.3, "lowest_plasma_frequency_eV": 1.85, "highest_plasma_frequency_eV": 2.74, "resistivity_times_mean_free_path_along_best_axis_1e-16_ohm_m2": 22.3, "resistivity_times_mean_free_path_along_worst_axis_1e-16_ohm_m2": 44.4}, "ground_state": {"method": "r²SCAN", "program": "dft", "energy_above_hull_meV_per_atom": 36, "magnetic_order": "none"}, "notes_on_the_results": {"notes": ["The plasma frequency is 2.74 eV along a, 1.92 along c and 1.85 along b, with a root mean square of 2.21. On their own k-mesh, these sums have 0.26 states per eV and atom at the Fermi level.", "The resistivity times λ is 22.3 × 10⁻¹⁶ Ω m² along a, 38.9 along c and 44.4 along b, with a harmonic mean of 32.3."]}, "run_times": {"this_property": ["r²SCAN single point with band energies, 8 runs (22 atoms, 216 k-points): from 14 s (bands at 72 k-points) to 47 s (bands at 320 k-points) on 16 vCPUs (AMD EPYC), summing to 4.1 min.", "BoltzTraP2, band interpolation and Boltzmann transport, 4 runs (22 atoms, 9 bands): from 3 s (72 irreducible k-points) to 7 s (1,043 irreducible k-points) on 4 vCPUs (Intel Xeon), summing to 16 s.", "Together these used 67 vCPU-minutes."]}}